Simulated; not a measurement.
{"formula": "(C10H6)(C8H4N2)", "space_group": "P-1", "property": "effective masses", "method": {"name": "r²SCAN+rVV10 without spin–orbit coupling or phonons, as the bare bands' conductivity masses, averaged over each edge's carriers at 300 K", "program": "The DFT code and BoltzTraP2 26.3.1"}, "notes": ["A carrier's mass is the harmonic mean over directions.", "The distance to the next band is the least at one k-point, among the states within 0.1 eV of the edge.", "Values are capped at 50 mₑ. A heavier mass is only rough, and the interpolation's noise can make it far too light.", "Coordinates of k are in the reciprocal axes of the conventional cell.", "The remaining notes are on the crystal's structure and ground state.", "In a crystal of molecules, the gap in r²SCAN+rVV10 was typically 35 to 45% narrower than by G₀W₀ in our tests."], "structure": {"cell": {"a": 7.033, "b": 7.286, "c": 8.059, "alpha": 114.96, "beta": 91.93, "gamma": 117.34}, "sites": [["C", "2i", 0.0176, 0.3001, 0.436], ["C", "2i", 0.0353, 0.6415, 0.6939], ["C", "2i", 0.0536, 0.4405, 0.6317], ["C", "2i", 0.1088, 0.3788, 0.7631], ["C", "2i", 0.159, 0.3229, 0.8712], ["C", "2i", 0.3961, 0.1237, 0.2398], ["C", "2i", 0.4499, 0.0616, 0.372], ["C", "2i", 0.4706, 0.8624, 0.3056], ["C", "2i", 0.4797, 0.1997, 0.5662], ["H", "2i", 0.0284, 0.1428, 0.3868], ["H", "2i", 0.0649, 0.7521, 0.8447], ["H", "2i", 0.2086, 0.2741, 0.9652], ["H", "2i", 0.4473, 0.7585, 0.1549], ["H", "2i", 0.4638, 0.3538, 0.6162], ["N", "2i", 0.3495, 0.1742, 0.1333]], "relaxed_in": "r²SCAN+rVV10", "starting_structure": "a measured one from the Crystallography Open Database"}, "values": {"electron_mass_mₑ": 5.4, "electron_masses_by_direction_mₑ": {"at 12° from [101]": 3.4, "at 12° from [110]": 4.1, "at 11° from [011]": 49}, "electron_density_of_states_mass_mₑ": 8.3, "effective_density_of_conduction_states_at_300_K_per_cm3": 6e+20, "conduction_bottom_at": "zone-boundary point k = (0, 0, 0.5)", "distance_to_the_next_conduction_band_eV": 0.61, "hole_mass_mₑ": 5.2, "hole_masses_by_direction_mₑ": {"at 2° from [101]": 1.9, "at 14° from [1−1−1]": 36, "at 20° from the normal to the ac plane": "over 50"}, "hole_density_of_states_mass_mₑ": 7.8, "effective_density_of_valence_states_at_300_K_per_cm3": 5.5e+20, "valence_top_at": "zone-boundary point k = (0.5, −0.5, 0)", "distance_to_the_next_valence_band_eV": 0.56}, "ground_state": {"method": "r²SCAN+rVV10", "program": "dft", "energy_above_hull_meV_per_atom": 379, "magnetic_order": "none"}, "notes_on_the_results": {"notes": ["Holes, whose edge lies at the zone-boundary point k = (0.5, −0.5, 0): 1.88 mₑ at 2° from [101], 36.3 at 14° from [1−1−1] and 66 at 20° from the normal to the ac plane, with a harmonic mean of 5.21. Their density-of-states mass, with all bands and valleys, is 7.83 mₑ. At the edge's own wavevector, the next band lies 0.67 eV lower. Among the states within 0.1 eV of the edge, that vertical distance falls to about 0.56 eV.", "The remaining notes are on the crystal's structure and ground state.", "Its volume ends 8% smaller than in the measured structure from which it began. The calculation leaves out thermal and zero-point expansion."], "on_the_method": {"known_error": "We have no test on crystals of molecules or on bands as narrow as its electrons' and holes', whose masses depend strongly on the functional, and whose real carriers often hop as small polarons."}}, "run_times": {"this_property": ["r²SCAN+rVV10 single point with band energies, 5 runs (30 atoms, 36 k-points): from 6 s (bands at 92 k-points) to 23 s (bands at 296 k-points) on 16 vCPUs, summing to 82 s.", "BoltzTraP2, band interpolation and Boltzmann transport (30 atoms, 2 bands, 561 irreducible k-points): 7 s on 4 vCPUs (AMD EPYC).", "Together these used 22 vCPU-minutes."]}}